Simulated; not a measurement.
{"formula": "BiIn2S4", "space_group": "Imma", "property": "surface energy and work function", "of": {"face": "(1 1 0)", "terminations": ["half a plane of S, with BiInS2 at 0.14 Å beneath it as cut", "half a plane of S, with In at 1.28 Å beneath it as cut"]}, "method": {"name": "r²SCAN+rVV10 on a slab", "program": "dft", "known_error": "In our r²SCAN tests, work functions were 0.2 eV too low on average and up to 0.7 (37 faces of 16 crystals), and five elements' mean surface energies within 21% of measurement; compounds' are untested."}, "notes": ["The surface stress is rough: in our test on one face of a metal, it went from 0.8 to 1.9 N/m with the mesh and the thickness.", "The cut leaves half of one plane on each side, and a face that ends in a whole plane can have very different values.", "The cut breaks 7.1 In–S (2.56 to 2.69 Å) and 3.9 Bi–S (2.82 Å) bonds per nm², for the two new faces together.", "The slab's two sides differ, so its energy and stress are their means, and any pair of numbers is in the order of the terminations.", "The slab is bare and stoichiometric. A learned potential (PET-OMat) chose its cut and starting positions, from which r²SCAN+rVV10 relaxed it, with its middle held. A reconstruction may have been missed, and no other thickness was tried.", "The values leave out spin–orbit coupling.", "The remaining notes are on the crystal's structure and ground state.", "Another structure of this formula, one built by analogy with a form of BiGa₂S₄, in space group P4/nnc, lies 79 meV per atom below the crystal."], "caution": "Some of these results are doubtful; see the notes after them.", "structure": {"cell": {"a": 7.875, "b": 8.095, "c": 11.25}, "sites": [["Bi", "4a", 0, 0, 0], ["In", "4c", 0.25, 0.25, 0.25], ["In", "4e", 0, 0.25, 0.6342], ["S", "8h", 0, 0.024, 0.2501], ["S", "8i", 0.2487, 0.25, 0.0102]], "relaxed_in": "r²SCAN+rVV10", "starting_structure": "a calculated one from the Alexandria database", "slab": {"atoms": 56, "thickness_A": 11.3, "surface_cell": {"a": 7.97, "b": 15.94, "gamma": 90.2}}}, "values": {"mean_surface_energy_J_per_m2": 0.35, "work_function_eV": [4.15, 4.24], "mean_tensile_surface_stress_averaged_over_directions_N_per_m": 0.7, "outer_atoms_move_out_from_slab_middle_A": [{"S": -0.21}, {"S": -0.34}]}, "ground_state": {"method": "r²SCAN+rVV10", "program": "dft", "energy_above_hull_meV_per_atom": 120, "magnetic_order": "none"}, "notes_on_the_results": {"notes": ["Relaxing forms new In–S bonds of 2.72 Å in place of severed ones.", "It moves In atoms by up to 2.7 Å, so the values are of a face that has rearranged, and may no longer end as it was cut.", "The atoms of so soft a crystal can stay where the learned potential left them, with forces under the limit, so the outer atoms' moves are unsure.", "Another cut of this face gives 0.36 J/m², as the mean of its two sides.", "Another cut of this face gives 0.4 J/m², as the mean of its two sides.", "The remaining notes are on the crystal's structure and ground state.", "Spin–orbit coupling takes the ground state's density of states at the Fermi level from 0.25 to 0.30 per eV per atom."]}, "run_times": {"this_property": ["The learned potential PET-OMat, first guess at the structure, which DFT may not use (14 atoms): 8 s on 4 vCPUs (Intel Xeon).", "The learned potential PET-OMat, screening and relaxations of candidate slabs, 3 runs (at most 112 atoms): from 71 s (1 face) to 13 min (12 faces) on 16 vCPUs, summing to 16 min.", "r²SCAN+rVV10 relaxation in a fixed cell, 2 runs (cell with vacuum, 6 steps): 5 s (28 atoms, 25 k-points) and 6 s (56 atoms, 15 k-points) on one H100 GPU.", "r²SCAN+rVV10 single point, 2 runs: 93 s (14 atoms, 490 k-points) and 15 min (28 atoms, 49 k-points, cell with vacuum) on 4 vCPUs.", "r²SCAN+rVV10 single point, 2 runs: 12 s (14 atoms, 539 k-points) and 52 s (28 atoms, 308 k-points) on 16 vCPUs (AMD EPYC).", "r²SCAN+rVV10 single point, 2 runs: 5 s (56 atoms, 28 k-points, cell with vacuum) and 6 s (28 atoms, 336 k-points) on one H100 GPU.", "r²SCAN+rVV10 single point with band energies, 2 runs (56 atoms, 28 k-points, bands at 17 k-points, cell with vacuum): 3.6 min each on 16 vCPUs (Intel Xeon).", "r²SCAN+rVV10 relaxation in a fixed cell, 5 runs (cell with vacuum): from 63 s (28 atoms, 25 k-points, 7 steps) to 5.1 min (56 atoms, 15 k-points, 12 steps) on 16 vCPUs (Intel Xeon), summing to 16 min.", "r²SCAN+rVV10 single point, 7 runs: from 40 s (14 atoms, 588 k-points) to 4.0 min (56 atoms, 28 k-points, cell with vacuum) on 16 vCPUs (Intel Xeon), summing to 12 min.", "Together these used 15 vCPU-hours and 22 s of an H100.", "These runs were for 7 cuts of its faces together."]}}